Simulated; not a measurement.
{"series": "β-Hydride elimination from tBu in Hf(tBu)Z3, in the gas", "what_changes": "the ligand Z, which stays", "about": "These values are gathered from the members' own records, and the series may have further members that aren't given here. A pair of members is compared in the methods that have both. The methods disagree on it if two put it in opposite orders, each by more than any stated margin, and it's otherwise too close to tell if one is within that margin. Signs are counted likewise. A percentage is null where the mean size is within the margin. Agreement between methods doesn't show that they're right.", "quantities": [{"quantity": "the reaction's enthalpy at 298 K, in kJ/mol", "methods_and_checks": ["Single points, in Gaussian bases, on PBE0-D3(BJ) structures, with shared vibrational and spin–orbit terms. CCSD(T) is in a triple-zeta basis, with MP2's correction to quadruple zeta. A member may never have been made. The check that follows covers only the members that are marked as within it. On 16 measured enthalpies of reductive elimination (of H2, CH4, SiH4 or a halogen, mostly from groups 13 and 14), ωB97M-V is off by a mean of 11 kJ/mol (3.7%), and passes the marks that were set beforehand."], "members": [{"member": "Hf(tBu)4 (Z = tBu, tert-butyl)", "ωB97M-V": 94.9, "PBE0-D3(BJ)": 103.2, "r²SCAN-D4": 92.3, "ωB97M(2)": 99.6}, {"member": "Hf(tBu)Cl3 (Z = Cl)", "ωB97M-V": 111.3, "PBE0-D3(BJ)": 124.0, "r²SCAN-D4": 118.8, "ωB97M(2)": 119.8, "CCSD(T)": 114.2}, {"member": "Hf(tBu)(NMe2)3 (Z = NMe2, dimethylamido)", "ωB97M-V": 86.6, "PBE0-D3(BJ)": 96.2, "r²SCAN-D4": 87.3, "ωB97M(2)": 91.0, "CCSD(T)": 88.3}, {"member": "Hf(tBu)(OMe)3 (Z = OMe, methoxo)", "ωB97M-V": 88.3, "PBE0-D3(BJ)": 99.0, "r²SCAN-D4": 94.4, "ωB97M(2)": 94.0, "CCSD(T)": 91.1}], "agreement": {"margin": 4.0, "all methods": {"on_each_member's_sign": {"agree": 4, "disagree": 0}, "on_each_pair's_order": {"agree": 4, "disagree": 0, "too_close_to_tell": 2}}, "PBE0-D3(BJ) against ωB97M-V": {"on_each_member's_sign": {"agree": 4, "disagree": 0}, "on_each_pair's_order": {"agree": 5, "disagree": 0, "too_close_to_tell": 1}, "mean_difference": 10.3, "mean_absolute_difference_as_percent_of_the_mean_size": 10.8, "mean_absolute_difference_in_changes_between_members_as_percent_of_their_mean_size": 17.7}, "r²SCAN-D4 against ωB97M-V": {"on_each_member's_sign": {"agree": 4, "disagree": 0}, "on_each_pair's_order": {"agree": 4, "disagree": 0, "too_close_to_tell": 2}, "mean_difference": 2.93, "mean_absolute_difference_as_percent_of_the_mean_size": 4.4, "mean_absolute_difference_in_changes_between_members_as_percent_of_their_mean_size": 44.2}, "ωB97M(2) against ωB97M-V": {"on_each_member's_sign": {"agree": 4, "disagree": 0}, "on_each_pair's_order": {"agree": 5, "disagree": 0, "too_close_to_tell": 1}, "mean_difference": 5.82, "mean_absolute_difference_as_percent_of_the_mean_size": 6.1, "mean_absolute_difference_in_changes_between_members_as_percent_of_their_mean_size": 16.5}, "CCSD(T) against ωB97M-V": {"on_each_member's_sign": {"agree": 3, "disagree": 0}, "on_each_pair's_order": {"agree": 2, "disagree": 0, "too_close_to_tell": 1}, "mean_difference": 2.47, "mean_absolute_difference_as_percent_of_the_mean_size": 2.6, "mean_absolute_difference_in_changes_between_members_as_percent_of_their_mean_size": 4.9}}}, {"quantity": "the saddle point's enthalpy over the separate reactants at 298 K, in kJ/mol", "methods_and_checks": ["Single points, in Gaussian bases, on PBE0-D3(BJ) structures, with shared vibrational and spin–orbit terms. CCSD(T) is in a triple-zeta basis, with MP2's correction to quadruple zeta. A member may never have been made. The check that follows covers only the members that are marked as within it. A check on 9 measured activation energies (of β-hydride elimination from alkyls of B, Al and Ga, and of the decay of SiH4, Si2H6 and GeH4) missed its marks, as only 5 gave a saddle in PBE0. With ωB97M-V added for such saddles, 9 of the same cases give one, and ωB97M-V is off by a mean of 10 kJ/mol (6.3%), and most on Si2H6, whose saddle lies under its products. Its changes between like molecules are 83% off, and too few are clear for a verdict."], "members": [{"member": "Hf(tBu)4 (Z = tBu, tert-butyl)", "ωB97M-V": 151.1, "PBE0-D3(BJ)": 155.4, "r²SCAN-D4": 147.4, "ωB97M(2)": 151.5}, {"member": "Hf(tBu)Cl3 (Z = Cl)", "ωB97M-V": 128.4, "PBE0-D3(BJ)": 127.7, "r²SCAN-D4": 124.4, "ωB97M(2)": 131.4, "CCSD(T)": 132.1}, {"member": "Hf(tBu)(NMe2)3 (Z = NMe2, dimethylamido)", "ωB97M-V": 141.7, "PBE0-D3(BJ)": 138.7, "r²SCAN-D4": 129.7, "ωB97M(2)": 142.6, "CCSD(T)": 144.2}, {"member": "Hf(tBu)(OMe)3 (Z = OMe, methoxo)", "ωB97M-V": 150.6, "PBE0-D3(BJ)": 147.3, "r²SCAN-D4": 139.2, "ωB97M(2)": 153.4, "CCSD(T)": 154.0}], "agreement": {"margin": 4.0, "all methods": {"on_each_member's_sign": {"agree": 4, "disagree": 0}, "on_each_pair's_order": {"agree": 5, "disagree": 0, "too_close_to_tell": 1}}, "PBE0-D3(BJ) against ωB97M-V": {"on_each_member's_sign": {"agree": 4, "disagree": 0}, "on_each_pair's_order": {"agree": 5, "disagree": 0, "too_close_to_tell": 1}, "mean_difference": -0.675, "mean_absolute_difference_as_percent_of_the_mean_size": 2.0, "mean_absolute_difference_in_changes_between_members_as_percent_of_their_mean_size": 32.6}, "r²SCAN-D4 against ωB97M-V": {"on_each_member's_sign": {"agree": 4, "disagree": 0}, "on_each_pair's_order": {"agree": 5, "disagree": 0, "too_close_to_tell": 1}, "mean_difference": -7.77, "mean_absolute_difference_as_percent_of_the_mean_size": 5.4, "mean_absolute_difference_in_changes_between_members_as_percent_of_their_mean_size": 41.9}, "ωB97M(2) against ωB97M-V": {"on_each_member's_sign": {"agree": 4, "disagree": 0}, "on_each_pair's_order": {"agree": 5, "disagree": 0, "too_close_to_tell": 1}, "mean_difference": 1.78, "mean_absolute_difference_as_percent_of_the_mean_size": 1.2, "mean_absolute_difference_in_changes_between_members_as_percent_of_their_mean_size": 12.6}, "CCSD(T) against ωB97M-V": {"on_each_member's_sign": {"agree": 3, "disagree": 0}, "on_each_pair's_order": {"agree": 3, "disagree": 0}, "mean_difference": 3.2, "mean_absolute_difference_as_percent_of_the_mean_size": 2.3, "mean_absolute_difference_in_changes_between_members_as_percent_of_their_mean_size": 5.4}}}]}